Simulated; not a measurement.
{"formula": "YAg7Zn5", "space_group": "Imm2", "property": "relaxed structure and formation energy", "method": {"name": "r²SCAN", "program": "dft", "known_error": "On alloys and other crystals with few anions or none in our tests, it missed measured formation enthalpies by 0.05 eV per atom and volumes by 1.5% on average. Its competing phases and elements may have used any of our builds. Put on one zero, their energies agreed within 0.13 meV per atom in nine of ten, but about one magnetic run in fifty ended in another state."}, "notes": ["A learned potential took the relaxation's first steps, and DFT finished it. No distortion of lower symmetry was looked for, except any that an order of spins or orbitals brings, so the crystal may be unstable against one.", "The hull is built from a list of measured and predicted phases of these elements, in the same method. Most of those were relaxed by a learned potential and then loosely by DFT, which in a few left the potential's cell as it was.", "In our tests the cohesive energies of 22 transition metals missed by 0.4 eV per atom on average, and a compound carries its elements' errors in proportion.", "The states at the Fermi level are averaged over about 0.1 eV.", "A label such as Ag1 counts that element's sites, in the structure's order.", "The formation energy is relative to hcp Y (ferromagnetic in r²SCAN, unlike the real metal; the moments lower that metal by about 40 meV per Y atom), fcc Ag and hcp Zn.", "Our list of phases has no other structure of this formula, so none was compared."], "structure": {"cell": {"a": 5.13, "b": 9.223, "c": 9.281}, "sites": [["Y", "2a", 0, 0, 0], ["Ag", "2a", 0, 0, 0.3459], ["Ag", "2a", 0, 0, 0.6491], ["Ag", "2b", 0, 0.5, 0.2836], ["Ag", "4d", 0, 0.2929, 0.5074], ["Ag", "4d", 0, 0.3484, 0.0023], ["Zn", "2b", 0, 0.5, 0.7254], ["Zn", "8e", 0.2496, 0.252, 0.7552]], "relaxed_in": "r²SCAN", "before_relaxation": {"source": "a calculated one from the Alexandria database", "space_group": "Imm2", "cell": {"a": 5.241, "b": 9.288, "c": 9.366}, "sites": [["Y", "2a", 0, 0, 0], ["Ag", "2a", 0, 0, 0.3438], ["Ag", "2a", 0, 0, 0.6512], ["Ag", "2b", 0, 0.5, 0.2829], ["Ag", "4d", 0, 0.2946, 0.5071], ["Ag", "4d", 0, 0.3461, 0.0024], ["Zn", "2b", 0, 0.5, 0.7233], ["Zn", "8e", 0.2495, 0.2517, 0.755]]}}, "values": {"formation_energy_eV_per_atom": -0.158, "energy_above_hull_meV_per_atom": 4, "cohesive_energy_eV_per_atom": 2.59, "band_gap_eV": 0.0, "states_at_fermi_level_per_eV_per_atom": 0.37, "unenhanced_sommerfeld_coefficient_mJ_per_K2_per_mol_of_atoms": 0.87, "density_g_per_cm3": 8.86, "volume_Å3_per_atom": 16.89, "magnetic_order": "none", "dimensions_of_bonding": 3, "is_polar": true, "nearest_neighbours_Å": {"Zn–Zn": 2.56, "Ag–Zn": 2.66, "Ag–Ag": 2.8, "Y–Ag": 3.2}, "neighbours": {"Y": "10 Ag (4 at 3.20, 3 at 3.21 and 3 at 3.26 Å) and 10 Zn (2 at 3.31, 4 at 3.49 and 4 at 3.53 Å)", "Ag1": "6 Zn (4 at 2.76 and 2 at 2.80 Å), 7 Ag (1 at 2.81, 2 at 3.09 and 4 at 3.26 Å) and 1 Y at 3.21 Å", "Ag2": "9 Ag at 2.81 to 3.22 Å, 4 Zn at 2.83 Å and 1 Y at 3.26 Å", "Ag3": "4 Zn at 2.67 Å, 6 Ag (2 at 2.82, 2 at 2.85 and 2 at 2.96 Å) and 2 Y at 3.26 Å [distorted icosahedron]", "Ag4": "5 Zn (2 at 2.66, 2 at 2.70 and 1 at 2.78 Å), 5 Ag at 2.82 to 3.09 Å and 2 Y at 3.20 Å [distorted icosahedron]", "Ag5": "5 Zn (2 at 2.77, 2 at 2.83 and 1 at 2.93 Å), 8 Ag at 2.80 to 3.26 Å and 1 Y at 3.21 Å", "Zn1": "4 Zn at 2.64 Å, 6 Ag (2 at 2.78, 2 at 2.80 and 2 at 2.93 Å) and 2 Y at 3.31 Å [distorted icosahedron]", "Zn2": "3 Zn (1 at 2.56, 1 at 2.57 and 1 at 2.64 Å), 7 Ag at 2.66 to 2.83 Å and 2 Y at 3.49 and 3.53 Å [icosahedron]"}, "lowest_mixture_of_other_formulas": [{"formula": "Ag", "share_of_atoms": 0.429}, {"formula": "Y2Ag2Zn15", "space_group": "R-3m", "share_of_atoms": 0.426, "formation_energy_eV_per_atom": -0.268, "structure_is_from": "Alexandria"}, {"formula": "Y2Ag4Zn3", "space_group": "Fmmm", "share_of_atoms": 0.144, "formation_energy_eV_per_atom": -0.333, "structure_is_from": "Alexandria"}], "energy_above_that_mixture_meV_per_atom": 4}, "notes_on_the_results": {"notes": ["The relaxed crystal is itself among the listed phases, one from Alexandria.", "No lower state came from starting with parallel spins."]}, "run_times": {"relaxation_and_ground_state": ["The learned potential PET-MAD, first guess at the structure, which DFT may not use (13 atoms): 14 s on 4 vCPUs (AMD EPYC).", "r²SCAN single point, 4 runs (13 atoms): from 21 s (160 k-points, light settings) to 42 s (160 k-points, spin-polarised, light settings) on 4 vCPUs (AMD EPYC), summing to 2.0 min.", "r²SCAN single point (13 atoms, 384 k-points): 16 s on 16 vCPUs (AMD EPYC).", "r²SCAN relaxation (13 atoms, 160 k-points, 4 steps): 14 s on 16 vCPUs (AMD EPYC).", "r²SCAN single point with band energies (13 atoms, 256 k-points, bands at 204 k-points): 28 s on 16 vCPUs (AMD EPYC).", "Together these used 25 vCPU-minutes."]}}